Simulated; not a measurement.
{"formula": "AlSBr", "space_group": "Pca2_1", "property": "orbital make-up of the electronic states", "method": {"name": "r²SCAN+rVV10, with Löwdin's projections of the states", "program": "our DFT code", "known_error": "In our tests on 61 crystals, our DFT code and VASP agreed within 0.05 eV on a centre and 1 point on a share nine times in ten, but another choice of orbitals often changes a share by 10 to 60% of itself, and typically moves a centre by 0.1 eV, or by 0.3 for an early metal's d and 0.7 for a metal's p."}, "notes": ["Our DFT code projects the states on free atoms' orbitals, made orthogonal by Löwdin's method, and our own script averages over energy, so counts and shares are approximate.", "A shell's centre is the mean energy of the middle 80% of its filled states, over all its element's atoms, and its marks are the means around their 10% and 90% points. Its count includes its share of the bonds, so a formally empty shell has one too.", "Energies are from the valence-band top, and states are counted down to −17 eV. A shell may have gaps between its marks, so its centre is a mean and needn't be a level. Weight in a distant band can pull a mark far out, and the centre too.", "The shares of the highest filled and the lowest empty state are means over any states that are degenerate with them. Those within 0.3 eV can differ, since a flatter band nearby can outweigh that state.", "These states are calculated without spin–orbit coupling, which would split Br 4p.", "The remaining notes are on the crystal's structure and ground state.", "The gap in r²SCAN+rVV10 is typically 20 to 30% too narrow, by our tests."], "caution": "Some of these results are doubtful; see the notes after them.", "structure": {"cell": {"a": 6.411, "b": 8.178, "c": 6.022}, "sites": [["Al", "4a", 0.0811, 0.1233, 0], ["S", "4a", 0.0811, 0.1095, 0.3804], ["Br", "4a", 0.0554, 0.6397, 0.3839]], "relaxed_in": "r²SCAN+rVV10", "starting_structure": "a calculated one, made by putting other elements into a structure from the Materials Project or the Crystallography Open Database and relaxing it with the learned potential PET-OMat"}, "values": {"filled_shells": {"Al 3p": {"electrons_per_atom": 1.6, "centre_eV": null, "lower_mark_eV": null, "upper_mark_eV": -1.7}, "S 3p": {"electrons_per_atom": 4.7, "centre_eV": -2.67, "lower_mark_eV": null, "upper_mark_eV": -0.7}, "Br 4p": {"electrons_per_atom": 5.4, "centre_eV": -1.19, "lower_mark_eV": -3.0, "upper_mark_eV": -0.2}}, "shares_within_0.3_eV_of_the_valence_band_top_percent": {"Br 4p": 84, "S 3p": 13, "Al 3p": 2, "the rest": 2}, "shares_within_0.3_eV_of_the_conduction_band_bottom_percent": {"Al 3p": 35, "S 3p": 8, "Br 4p": 7, "the rest": 50}, "shares_of_the_highest_filled_state_percent": {"Br 4p": 85, "S 3p": 13, "Al 3p": 1, "the rest": 1}, "shares_of_the_lowest_empty_state_percent": {"Al 3p": 37, "S 3p": 7, "Br 4p": 6, "the rest": 49}}, "ground_state": {"method": "r²SCAN+rVV10", "program": "our DFT code", "energy_above_hull_meV_per_atom": 0, "magnetic_order": "none"}, "notes_on_the_results": {"notes": ["Part of Al 3p lies far down, among the s bands, which pull its lower mark down to −13.3 eV, and can pull its centre too, which comes out at −6.18 eV, so neither is given as a value.", "Part of S 3p lies far down, among the s bands, which pull its lower mark down to −5.3 eV, so that isn't given as a value.", "The rest of the states lies in shells that aren't named, such as most elements' outer s, or in no orbital, as between the atoms. At the conduction-band bottom it is so large that the named shells are a poor description.", "The remaining notes are on the crystal's structure and ground state.", "The crystal's relaxation moved far from the starting structure."]}, "run_times": {"this_property": ["Our DFT code, r²SCAN+rVV10 single point with density of states (12 atoms, 48 k-points, 567-point k-mesh for the density of states): 37 s on 16 vCPUs (Intel Xeon)."]}}